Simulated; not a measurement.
{"formula": "Ca2YMgSe4", "space_group": "P2/m", "property": "electric field gradients and quadrupole couplings", "method": {"name": "r²SCAN", "program": "dft", "known_error": "In our tests on 74 crystals, 83 quadrupole couplings of various elements lay typically 10% from the measured ones, and within 25% four times in five, though small ones can be far off."}, "notes": ["The gradients are for atoms at rest. Vzz is the tensor's principal value of largest size. A coupling is the size of eQVzz/h, for the isotope's tabulated quadrupole moment Q (Stone, IAEA, INDC(NDS)-0833, 2021). A site's number counts its element's sites in the structure's order."], "values": {"sites": {"Ca1": {"Vzz_1e21_V_per_m2": 0.2, "asymmetry": 0.77, "isotope": "43Ca", "quadrupole_coupling_size_MHz": 0.195, "highest_NQR_line_MHz": 0.039}, "Ca2": {"Vzz_1e21_V_per_m2": 0.35, "asymmetry": 0.65, "isotope": "43Ca", "quadrupole_coupling_size_MHz": 0.344, "highest_NQR_line_MHz": 0.07}, "Y": {"Vzz_1e21_V_per_m2": 1.16, "asymmetry": 0.67}, "Mg": {"Vzz_1e21_V_per_m2": 0.22, "asymmetry": 0.64, "Vzz_axis": "towards a neighbouring Se", "isotope": "25Mg", "quadrupole_coupling_size_MHz": 1.06, "highest_NQR_line_MHz": 0.297}, "Se1": {"Vzz_1e21_V_per_m2": 4.02, "asymmetry": 0.03}, "Se2": {"Vzz_1e21_V_per_m2": -3.99, "asymmetry": 0.24}}}, "structure": {"cell": {"a": 7.085, "b": 4.062, "c": 7.102, "beta": 109.46}, "sites": [["Ca", "1a", 0, 0, 0], ["Ca", "1f", 0, 0.5, 0.5], ["Y", "1e", 0.5, 0.5, 0], ["Mg", "1g", 0.5, 0, 0.5], ["Se", "2m", 0.2592, 0, 0.7462], ["Se", "2n", 0.2675, 0.5, 0.2632]], "relaxed_in": "r²SCAN", "starting_structure": "a calculated one from the Alexandria database"}, "ground_state": {"method": "r²SCAN", "program": "dft", "energy_above_hull_meV_per_atom": 63, "magnetic_order": "none"}, "notes_on_the_results": {"notes": ["At Ca1, Ca2, Y, Se1 and Se2, a coarser mesh of k-points may change the gradient by up to a quarter, or by 0.04 × 10²¹ V/m² where it is small."]}, "run_times": {"this_property": ["r²SCAN single point with electric field gradients, 2 runs (8 atoms): 20 s (1,920 k-points) and 20 s (960 k-points) on 16 vCPUs."]}}